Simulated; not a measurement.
{"formula": "YZr5Al3", "space_group": "P6_3/mcm", "property": "electric field gradients and quadrupole couplings", "method": {"name": "r²SCAN", "program": "dft", "known_error": "In our tests on 74 crystals, 83 quadrupole couplings of various elements lay typically 10% from the measured ones, and within 25% four times in five, though small ones can be far off."}, "notes": ["The gradients are for atoms at rest. Vzz is the tensor's principal value of largest size. A coupling is the size of eQVzz/h, for the isotope's tabulated quadrupole moment Q (Stone, IAEA, INDC(NDS)-0833, 2021). A site's number counts its element's sites in the structure's order."], "caution": "Some of these results are doubtful; see the notes after them.", "values": {"sites": {"Y": {"Vzz_1e21_V_per_m2": 7.6, "asymmetry": 0.0}, "Zr1": {"Vzz_1e21_V_per_m2": 2.03, "asymmetry": 0.0, "isotope": "91Zr", "quadrupole_coupling_size_MHz": 8.66, "highest_NQR_line_MHz": 2.6}, "Zr2": {"Vzz_1e21_V_per_m2": -3.85, "asymmetry": 0.86, "isotope": "91Zr", "quadrupole_coupling_size_MHz": 16.4, "highest_NQR_line_MHz": 4.43}, "Al": {"Vzz_1e21_V_per_m2": 0.67, "asymmetry": 0.5, "Vzz_axis": "along c (towards a neighbouring Zr)", "isotope": "27Al", "quadrupole_coupling_size_MHz": 2.36, "highest_NQR_line_MHz": 0.678}}}, "structure": {"cell": {"a": 8.576, "c": 6.025}, "sites": [["Y", "2b", 0, 0, 0], ["Zr", "4d", "1/3", "2/3", 0], ["Zr", "6g", 0.338, 0, 0.25], ["Al", "6g", 0.6632, 0, 0.25]], "relaxed_in": "r²SCAN", "starting_structure": "a calculated one from the Alexandria database"}, "ground_state": {"method": "r²SCAN", "program": "dft", "energy_above_hull_meV_per_atom": 69, "magnetic_order": "none"}, "notes_on_the_results": {"notes": ["By Löwdin's projections, Al's p orbital along the axis of Vzz holds 0.83 electrons, and the two across it 0.86 each on average. These counts move charge from anions to cations, so they compare only between sites with like neighbours, and to about 0.03 electron. In our tests an imbalance of under 0.2 electron followed the gradient poorly.", "At Y, Zr1 and Zr2, a coarser mesh of k-points may change the gradient by up to a quarter, or by 0.04 × 10²¹ V/m² where it is small.", "Where the asymmetry is near 1, Vzz's sign and axis say little."]}, "run_times": {"this_property": ["r²SCAN single point with electric field gradients (18 atoms, 704 k-points): 13 s on 16 vCPUs (AMD EPYC).", "r²SCAN single point with electric field gradients (18 atoms, 288 k-points): 28 s on 4 vCPUs (Intel Xeon).", "r²SCAN single point (18 atoms, 288 k-points): 28 s on 4 vCPUs (Intel Xeon).", "Together these used 7.2 vCPU-minutes."]}}